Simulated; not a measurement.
{"formula": "VMoCr14", "space_group": "Cmmm", "property": "Bader charges", "method": {"name": "r²SCAN, with Bader's analysis of the density", "program": "our DFT code", "known_error": "In our tests on over 100 crystals, our DFT code's and VASP's mean charges of an element differed by 0.01 e in the median, and by about 0.3 e at most, in perchlorates, where our DFT code's match a calculation with all the electrons."}, "notes": ["Sites are numbered by element in the order of the structure's list, and are given only where an element's atoms differ by 0.05 e or more.", "A Bader charge is not an oxidation state: in a salt it's usually smaller, and in an alloy it also counts how the atoms share the space.", "Our own script averages the atoms' charges, and gives any maximum of the density on a bond between two like atoms of a non-metal or metalloid to those atoms.", "Electrons between the atoms, as in an electride, count as an atom's unless the density has a maximum there.", "The remaining notes are on the crystal's structure and ground state.", "r²SCAN puts the magnetic metals Cr, Fe and Co too low in energy beside many of their compounds, so one that has been made can seem unstable, most of all where that element is among its competing phases.", "r²SCAN can give a metal moments that are too large, or that the real one lacks, and can choose the wrong order.", "r²SCAN's large moments on Cr made several metals' volumes over 5% too large in our tests."], "structure": {"cell": {"a": 5.945, "b": 8.412, "c": 8.414}, "sites": [["V", "2a", 0, 0, 0], ["Mo", "2b", 0.5, 0, 0], ["Cr", "2c", 0.5, 0, 0.5], ["Cr", "2d", 0, 0, 0.5], ["Cr", "4e", 0.25, 0.25, 0], ["Cr", "4f", 0.25, 0.25, 0.5], ["Cr", "8n", 0, 0.2489, 0.2531], ["Cr", "8o", 0.2494, 0, 0.2508]], "relaxed_in": "r²SCAN", "starting_structure": "a calculated one from the Alexandria database"}, "values": {"mean_charges_e": {"V": 0.54, "Mo": -0.55, "Cr": 0.0}, "charges_of_unlike_sites_e": {"Cr1": 0.02, "Cr2": 0.01, "Cr3": -0.01, "Cr4": -0.02, "Cr5": 0.03, "Cr6": -0.01}, "mean_basin_volumes_Å3": {"V": 11.4, "Mo": 17.3, "Cr": 13.0}}, "ground_state": {"method": "r²SCAN", "program": "our DFT code", "energy_above_hull_meV_per_atom": 40, "magnetic_order": "ferrimagnetic"}, "run_times": {"this_property": ["Our DFT code, r²SCAN single point with Bader charges (16 atoms, 968 k-points, spin-polarised): 2.4 min on 16 vCPUs (AMD EPYC)."]}}